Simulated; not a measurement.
{"formula": "Na6Pb3P4S16", "space_group": "R3m", "property": "surface energy and band edges", "of": {"face": "(2 1 -3 1)", "terminations": ["S, with S at 0.11 Å and Pb at 0.42 Å beneath it as cut", "S, with Na at 0.23 Å beneath it as cut"]}, "method": {"name": "r²SCAN on a slab", "program": "dft"}, "notes": ["The cut parts a slightly buckled plane of atoms, and a face that ends in the whole plane can have very different values.", "The cut breaks 7.8 Na–S (2.81 to 3.21 Å), 3.9 Pb–S (2.83 to 3.24 Å) and 0.7 P–S (2.05 Å) bonds per nm², for the two new faces together.", "The slab's two sides differ, so its energy and stress are their means, and any pair of numbers is in the order of the terminations.", "The slab is bare and stoichiometric. A learned potential (PET-OMat) chose its cut and starting positions, from which r²SCAN relaxed it, with its middle held.", "The values leave out spin–orbit coupling.", "The remaining notes are on the crystal's structure and ground state.", "The gap in r²SCAN is typically 20 to 30% too narrow, by our tests.", "With spin–orbit coupling a gap in r²SCAN is usually too narrow, so it needn't be nearer the real one than the gap without."], "caution": "Some of these results are doubtful; see the notes after them.", "structure": {"cell": {"a": 19.495, "c": 6.202}, "sites": [["Na", "18c", 0.0207, 0.2365, 0], ["Pb", "9b", 0.2448, 0.7552, 0.1314], ["P", "3a", 0, 0, 0.7834], ["P", "9b", 0.1581, 0.8419, 0.4397], ["S", "3a", 0, 0, 0.4536], ["S", "9b", 0.0991, 0.9009, 0.3648], ["S", "9b", 0.169, 0.831, 0.7642], ["S", "9b", 0.2755, 0.7245, 0.5563], ["S", "18c", 0.0973, 0.3661, 0.3007]], "relaxed_in": "r²SCAN", "starting_structure": "a measured one from the Crystallography Open Database", "slab": {"atoms": 87, "thickness_A": 13.3, "surface_cell": {"a": 11.44, "b": 13.97, "gamma": 73.2}}}, "values": {"mean_surface_energy_J_per_m2": null, "ionisation_energy_eV": null, "electron_affinity_eV": null}, "ground_state": {"method": "r²SCAN", "program": "dft", "energy_above_hull_meV_per_atom": 0, "magnetic_order": "none"}, "notes_on_the_results": {"notes": ["More than 3.5 Å below the face, neighbouring atoms move 0.5 Å against each other as the slab relaxes, so it may no longer be a piece of this crystal. So its figures are unreliable, and none is given as a value."], "on_the_method": {"known_error": "None applies, since it gives no value."}}, "run_times": {"this_property": ["The learned potential PET-OMat, first guess at the structure, which DFT may not use (29 atoms): 10 s on 4 vCPUs (AMD EPYC).", "The learned potential PET-OMat, screening and relaxations of candidate slabs, 6 runs (at most 128 atoms): from 92 s (1 face) to 9.7 min (12 faces) on 16 vCPUs, summing to 25 min.", "r²SCAN single point, 25 runs: from 18 s (58 atoms, 12 k-points) to 13 min (174 atoms, 25 k-points, cell with vacuum) on 16 vCPUs (AMD EPYC), summing to 66 min.", "r²SCAN single point, 5 runs (29 atoms): from 27 s (20 k-points) to 59 s (40 k-points) on 4 vCPUs (AMD EPYC), summing to 3.1 min.", "r²SCAN relaxation in a fixed cell (87 atoms, 4 k-points, cell with vacuum, 14 steps): 3.1 min on 16 vCPUs (AMD EPYC).", "r²SCAN single point with band energies (29 atoms, 16 k-points, bands at 1 k-point): 18 s on 4 vCPUs (AMD EPYC).", "HSE06 single point with band energies (29 atoms, 16 k-points, bands at 1 k-point): 49 s on 32 vCPUs (AMD EPYC).", "Together these used 26 vCPU-hours.", "These runs were for 10 cuts of its faces together."]}}